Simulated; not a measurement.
{"formula": "SrV4O10", "space_group": "Cm", "property": "infrared spectrum", "method": {"name": "r²SCAN+U (U = 1 eV on V), from the harmonic vibrations at Γ and the Born charges, with those charges from Berry phases, and with the electronic permittivity in HSE06", "program": "dft", "known_error": "In our tests of r²SCAN on 200 measured infrared and Raman lines of 41 crystals, half of the frequencies were within 1.6% and nine in ten within 7%, soft ones worst, but no intensity was compared with a measurement; none of those tests was on a magnet."}, "notes": ["In our tests HSE06's electronic permittivity was 5% below the measured one in MnO, and 7 to 25% below PBEsol+U's in four oxides.", "By symmetry, the optical modes are 28A′ + 14A″, seen in both Raman and infrared spectra.", "Only a few kinds of bond are examined in naming a mode's motion, so it may also stretch others.", "The lines are at their harmonic, transverse frequencies. Stability away from Γ wasn't calculated. Intensities are areas, averaged over directions and for a mole of the formula as it's written. A relative one has the largest as 100. Brackets give the direction of the field that is absorbed. Only the main shares of the kinetic energy are given.", "The remaining notes are on the crystal's structure and ground state.", "r²SCAN+U can choose the wrong magnetic order, or give one to a crystal that really has none.", "A U can give moments to a compound with one d electron that really has none, as it does the metal SrVO₃, and VO₂, whose ions really pair."], "caution": "Some of these results are doubtful; see the notes after them.", "values": {"infrared_active_lines": 42, "strongest_line_cm-1": 486, "its_intensity_km_per_mol": 5487, "total_intensity_km_per_mol": 18272, "highest_polar_longitudinal_frequency_cm-1": 1043, "lines": [{"frequency_cm-1": 77, "symmetry": "A′ (⊥ b)", "relative_intensity": 5, "raman_active": true, "kinetic_energy": "Sr 43%, V 38%, O 19%"}, {"frequency_cm-1": 117, "symmetry": "A″ (∥ b)", "relative_intensity": 0, "raman_active": true, "kinetic_energy": "Sr 45%, V 34%, O 21%"}, {"frequency_cm-1": 121, "symmetry": "A′ (⊥ b)", "relative_intensity": 0, "raman_active": true, "kinetic_energy": "Sr 37%, V 37%, O 26%"}, {"frequency_cm-1": 122, "symmetry": "A″ (∥ b)", "relative_intensity": 0, "raman_active": true, "kinetic_energy": "V 52%, Sr 28%, O 20%"}, {"frequency_cm-1": 135, "symmetry": "A′ (⊥ b)", "relative_intensity": 4, "raman_active": true, "kinetic_energy": "Sr 62%, O 23%, V 15%"}, {"frequency_cm-1": 149, "symmetry": "A′ (⊥ b)", "relative_intensity": 0, "raman_active": true, "kinetic_energy": "V 54%, O 42%"}, {"frequency_cm-1": 157, "symmetry": "A′ (⊥ b)", "relative_intensity": 1, "raman_active": true, "kinetic_energy": "V 54%, O 43%"}, {"frequency_cm-1": 183, "symmetry": "A″ (∥ b)", "relative_intensity": 3, "raman_active": true, "kinetic_energy": "V 67%, O 33%"}, {"frequency_cm-1": 192, "symmetry": "A″ (∥ b)", "relative_intensity": 2, "raman_active": true, "kinetic_energy": "V 68%, O 31%"}, {"frequency_cm-1": 197, "symmetry": "A′ (⊥ b)", "relative_intensity": 0, "raman_active": true, "kinetic_energy": "V 62%, O 36%"}, {"frequency_cm-1": 215, "symmetry": "A′ (⊥ b)", "relative_intensity": 2, "raman_active": true, "kinetic_energy": "O 80%, V 15%"}, {"frequency_cm-1": 235, "symmetry": "A′ (⊥ b)", "relative_intensity": 7, "raman_active": true, "kinetic_energy": "O 89%"}, {"frequency_cm-1": 249, "symmetry": "A″ (∥ b)", "relative_intensity": 0, "raman_active": true, "kinetic_energy": "O 71%, V 29%"}, {"frequency_cm-1": 250, "symmetry": "A′ (⊥ b)", "relative_intensity": 6, "raman_active": true, "kinetic_energy": "O 89%"}, {"frequency_cm-1": 265, "symmetry": "A″ (∥ b)", "relative_intensity": 2, "raman_active": true, "kinetic_energy": "O 84%"}, {"frequency_cm-1": 270, "symmetry": "A′ (⊥ b)", "relative_intensity": 3, "raman_active": true, "kinetic_energy": "O 87%"}, {"frequency_cm-1": 278, "symmetry": "A″ (∥ b)", "relative_intensity": 3, "raman_active": true, "kinetic_energy": "O 88%"}, {"frequency_cm-1": 283, "symmetry": "A′ (⊥ b)", "relative_intensity": 10, "raman_active": true, "kinetic_energy": "O 88%"}, {"frequency_cm-1": 308, "symmetry": "A′ (⊥ b)", "relative_intensity": 1, "raman_active": true, "kinetic_energy": "O 88%"}, {"frequency_cm-1": 313, "symmetry": "A″ (∥ b)", "relative_intensity": 6, "raman_active": true, "kinetic_energy": "O 90%"}, {"frequency_cm-1": 353, "symmetry": "A″ (∥ b)", "relative_intensity": 5, "raman_active": true, "kinetic_energy": "O 82%, V 18%"}, {"frequency_cm-1": 364, "symmetry": "A′ (⊥ b)", "relative_intensity": 17, "raman_active": true, "kinetic_energy": "O 82%, V 18%"}, {"frequency_cm-1": 365, "symmetry": "A″ (∥ b)", "relative_intensity": 11, "raman_active": true, "kinetic_energy": "O 81%, V 18%"}, {"frequency_cm-1": 380, "symmetry": "A′ (⊥ b)", "relative_intensity": 0, "raman_active": true, "kinetic_energy": "O 96%"}, {"frequency_cm-1": 421, "symmetry": "A′ (⊥ b)", "relative_intensity": 0, "raman_active": true, "kinetic_energy": "O 71%, V 28%"}, {"frequency_cm-1": 444, "symmetry": "A′ (⊥ b)", "relative_intensity": 8, "raman_active": true, "kinetic_energy": "V 60%, O 40%"}, {"frequency_cm-1": 457, "symmetry": "A′ (⊥ b)", "relative_intensity": 11, "raman_active": true, "kinetic_energy": "O 65%, V 33%"}, {"frequency_cm-1": 465, "symmetry": "A′ (⊥ b)", "relative_intensity": 4, "raman_active": true, "kinetic_energy": "O 80%, V 20%"}, {"frequency_cm-1": 470, "symmetry": "A′ (⊥ b)", "relative_intensity": 12, "raman_active": true, "kinetic_energy": "O 65%, V 35%"}, {"frequency_cm-1": 486, "symmetry": "A″ (∥ b)", "relative_intensity": 100, "raman_active": true, "kinetic_energy": "O 82%, V 18%", "motion": "stretches V–O"}, {"frequency_cm-1": 486, "symmetry": "A′ (⊥ b)", "relative_intensity": 32, "raman_active": true, "kinetic_energy": "O 77%, V 22%"}, {"frequency_cm-1": 502, "symmetry": "A′ (⊥ b)", "relative_intensity": 11, "raman_active": true, "kinetic_energy": "O 84%, V 16%"}, {"frequency_cm-1": 508, "symmetry": "A″ (∥ b)", "relative_intensity": 1, "raman_active": true, "kinetic_energy": "O 86%", "motion": "stretches V–O"}, {"frequency_cm-1": 522, "symmetry": "A′ (⊥ b)", "relative_intensity": 0, "raman_active": true, "kinetic_energy": "O 98%"}, {"frequency_cm-1": 538, "symmetry": "A′ (⊥ b)", "relative_intensity": 0, "raman_active": true, "kinetic_energy": "O 77%, V 23%"}, {"frequency_cm-1": 643, "symmetry": "A″ (∥ b)", "relative_intensity": 0, "raman_active": true, "kinetic_energy": "O 97%", "motion": "stretches V–O"}, {"frequency_cm-1": 654, "symmetry": "A′ (⊥ b)", "relative_intensity": 4, "raman_active": true, "kinetic_energy": "O 79%, V 21%", "motion": "stretches V–O"}, {"frequency_cm-1": 670, "symmetry": "A″ (∥ b)", "relative_intensity": 0, "raman_active": true, "kinetic_energy": "O 97%", "motion": "stretches V–O"}, {"frequency_cm-1": 862, "symmetry": "A′ (⊥ b)", "relative_intensity": 26, "raman_active": true, "kinetic_energy": "O 77%, V 23%", "motion": "stretches V–O"}, {"frequency_cm-1": 878, "symmetry": "A′ (⊥ b)", "relative_intensity": 6, "raman_active": true, "kinetic_energy": "O 76%, V 24%", "motion": "stretches V–O"}, {"frequency_cm-1": 940, "symmetry": "A′ (⊥ b)", "relative_intensity": 23, "raman_active": true, "kinetic_energy": "O 76%, V 24%", "motion": "stretches V–O"}, {"frequency_cm-1": 1024, "symmetry": "A′ (⊥ b)", "relative_intensity": 2, "raman_active": true, "kinetic_energy": "O 75%, V 25%", "motion": "stretches V–O"}]}, "structure": {"cell": {"a": 11.649, "b": 3.704, "c": 8.92, "beta": 91.67}, "sites": [["Sr", "2a", 0, 0, 0], ["V", "2a", 0.1714, 0, 0.3622], ["V", "2a", 0.3431, 0, 0.6866], ["V", "2a", 0.469, 0, 0.3654], ["V", "2a", 0.6398, 0, 0.6846], ["O", "2a", 0.0046, 0, 0.393], ["O", "2a", 0.1725, 0, 0.6438], ["O", "2a", 0.174, 0, 0.182], ["O", "2a", 0.3207, 0, 0.4213], ["O", "2a", 0.3701, 0, 0.8678], ["O", "2a", 0.46, 0, 0.1795], ["O", "2a", 0.4824, 0, 0.6198], ["O", "2a", 0.6148, 0, 0.8653], ["O", "2a", 0.6404, 0, 0.4143], ["O", "2a", 0.8072, 0, 0.6662]], "relaxed_in": "r²SCAN+U (U = 1 eV on V)", "starting_structure": "a calculated one from the Materials Project"}, "ground_state": {"method": "r²SCAN+U", "program": "dft", "energy_above_hull_meV_per_atom": 19, "magnetic_order": "ferromagnetic", "kind_of_order_is_decided_in_this_method": false}, "notes_on_the_results": {"notes": ["For one entry of the Born tensor of the site O4, r²SCAN+U gives 5.52 e and HSE06 gives 11.46 e. So large a difference is rare in our runs, and either calculation's Born charges may be far off, as may any figure that rests on them.", "The Born charges, as means over directions and each element's atoms, are 2.96 for Sr, 3.79 for V and −1.81 for O. A line's dipole needn't follow from the mean Born charges, since their principal values run from 2.34 to 3.92 for Sr, from 1.06 to 6.26 for V and from −4.94 to 5.53 for O.", "The remaining notes are on the crystal's structure and ground state.", "The crystal lies 19 meV per atom above another structure of this formula, one from the Materials Project in space group P-1.", "The magnetic order is undecided, since the lowest states are too close to rank with confidence."]}, "run_times": {"this_property": ["r²SCAN+U finite-difference Γ-point phonons with their ground state (15 atoms, 240 k-points, spin-polarised): 28 min on 16 vCPUs (Intel Xeon).", "r²SCAN+U single point with Berry-phase polarisation, 61 runs (15 atoms, 500 k-points, spin-polarised): 46 s to 2.5 min each on 16 vCPUs (Intel Xeon), summing to 90 min.", "HSE06 single point (15 atoms, 40 k-points, spin-polarised): 8.0 min on 16 vCPUs (Intel Xeon).", "HSE06 DFPT permittivity and Born charges with their ground state (15 atoms, 40 k-points, spin-polarised): 36 min on 32 vCPUs (Intel Xeon).", "Together these used 53 vCPU-hours."]}}